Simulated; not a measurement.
{"formula": "RaPtO3", "space_group": "P6_3mc", "property": "band gap", "method": {"name": "HSE06, without phonons or spin–orbit coupling, but for the values that name the coupling", "program": "dft", "known_error": "We have no test on such crystals, and in our tests on nine compounds of Pd, Pt or Ir without moments, none an oxide, fluoride or chloride, HSE06 missed the measured gap by 0.3 eV on average, either way."}, "notes": ["If this gap lies between the filled and the empty d levels of Pt, excitations within that shell can absorb light far below it.", "HSE06's band edges were sought on its k-mesh, at points where the ground state's bands lie at or near their edges, and where its own levels pointed to a narrower gap. So a place that symmetry doesn't fix is usually taken from those bands, and is only rough.", "The change that spin–orbit coupling makes to the gap is from HSE06 made self-consistent with it.", "Coordinates of k are in the reciprocal axes of the conventional cell.", "The remaining notes are on the crystal's structure and ground state.", "Nearly all the compounds of Ra from which the hull is built are copies of like elements' compounds, so a missing competing phase is likelier than usual."], "values": {"band_gap_eV": 3.68, "gap_type": "indirect", "valence_top_at": "Γ", "conduction_bottom_at": "near k = (0.49, 0, 0.39)", "least_direct_gap_eV": 3.76, "least_direct_gap_at": "M", "band_gap_with_spin_orbit_eV": 3.53, "least_direct_gap_with_spin_orbit_eV": 3.59}, "structure": {"cell": {"a": 5.837, "c": 5.558}, "sites": [["Ra", "2b", "1/3", "2/3", 0], ["Pt", "2a", 0, 0, 0.1377], ["O", "6c", 0.1472, 0.8528, 0.3866]], "relaxed_in": "r²SCAN", "starting_structure": "a guess, made by putting other elements into another crystal's structure, with its cell estimated from like compounds, by learned potentials and a fit to DFT's volumes"}, "ground_state": {"method": "r²SCAN", "program": "dft", "energy_above_hull_meV_per_atom": 0, "band_gap_eV": 2.38, "band_gap_with_spin_orbit_eV": 2.21, "magnetic_order": "none"}, "run_times": {"this_property": ["HSE06 single point with band energies, 2 runs (10 atoms): 18 s (3×3×3 k-mesh, bands at 3 k-points) and 41 s (4×4×4 k-mesh, bands at 4 k-points) on 16 vCPUs (Intel Xeon).", "HSE06+SOC single point with band energies (10 atoms, 3×3×3 k-mesh, bands at 3 k-points): 5.8 min on 32 vCPUs (Intel Xeon).", "Together these used 3.4 vCPU-hours."]}}